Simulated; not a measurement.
{"formula": "Ba3U2PuS9", "space_group": "C2/m", "property": "relaxed structure and formation energy", "method": {"name": "r²SCAN+rVV10", "program": "dft", "known_error": "On compounds of Pa to Cm in our tests, with or without rVV10, it missed over 50 measured formation enthalpies by 0.07 to 0.08 eV per atom and 147 volumes by 2.2% on average."}, "notes": ["A learned potential took the relaxation's first steps, and DFT finished it. No distortion of lower symmetry was looked for, except any that an order of spins or orbitals brings, so the crystal may be unstable against one.", "The values with spin–orbit coupling rest on a further run, with no atom moved and the spins started along c. All the others leave it out. With Pa to Cm we haven't tested the coupling's effect on the formation energy against measurement, and it can differ much between functionals and between programs.", "The hull is built from a list of measured and predicted phases of these elements, in the same method. Most of those were relaxed by a learned potential and then loosely by DFT, which in a few left the potential's cell as it was.", "In our tests the cohesive energies of Th to Cm missed by up to 1 eV per atom.", "The density takes Pu's mass number as 244.", "The states at the Fermi level are averaged over about 0.1 eV.", "A label such as Ba1 counts that element's sites, in the structure's order.", "The formation energy is relative to bcc Ba, α-U, distorted δ-Pu (not its usual form, antiferromagnetic in r²SCAN+rVV10, unlike the real metal) and orthorhombic S₈.", "Our list of phases has no other structure of this formula, so none was compared.", "A partly filled 5f shell has several states in r²SCAN, and a calculation can end in one that is up to 0.1 eV per atom above the lowest, with another gap and another ranking of the magnetic orders. An order of the 5f electrons can distort a crystal far more here than it really does: in our tests it strained a cubic one by 3.5%.", "The moments on uranium and plutonium are the spins alone, without the orbital moment, which opposes the spin and is usually as large or larger. The real moments on uranium and plutonium, and their order, may be quite different, or they may vanish. With five 5f electrons plutonium's real moment is about 1 μB at most, and with six it is zero, so a larger spin here doesn't mean a larger real moment.", "Uranium and plutonium have no stable isotopes, so this crystal is radioactive.", "r²SCAN puts the filled 5f levels of uranium and plutonium too high and the empty ones too low, which can close a gap, and then makes its magnetic order unreliable.", "r²SCAN+rVV10 can give a metal moments that are too large, or that the real one lacks, and can choose the wrong order."], "caution": "Some of these results are doubtful; see the notes after them.", "values": {"formation_energy_eV_per_atom": -2.061, "energy_above_hull_meV_per_atom": 77, "cohesive_energy_eV_per_atom": 5.4, "band_gap_eV": 0.0, "states_at_fermi_level_per_eV_per_atom": 0.3, "unenhanced_sommerfeld_coefficient_mJ_per_K2_per_mol_of_atoms": 0.71, "density_g_per_cm3": 5.56, "volume_Å3_per_atom": 28.31, "magnetic_order": "ferromagnetic", "kind_of_order_is_decided_in_this_method": true, "net_moment_μB_per_formula_unit": 8.0, "formation_energy_with_spin_orbit_eV_per_atom": -2.072, "band_gap_with_spin_orbit_eV": 0.0, "states_at_fermi_level_with_spin_orbit_per_eV_per_atom": 0.49, "dimensions_of_bonding": 3, "is_polar": false, "nearest_neighbours_Å": {"U–S": 2.6, "Pu–S": 2.64, "Ba–S": 3.11}, "neighbours": {"Ba1": "12 S (2 at 3.11 and 10 at 3.65 to 4.09 Å, the nearest two 180° apart) [BaS₁₂ cuboctahedron]", "Ba2": "9 S at 3.28 to 3.70 Å [2 more S at 4.13 Å]", "U": "6 S (3 at 2.60, 2 at 2.61 and 1 at 2.71 Å) [US₆ octahedron, angles 83 to 100°]", "Pu": "6 S (2 at 2.64 and 4 at 2.71 Å) [PuS₆ octahedron, angles 86 to 94°]", "S1 and S2": "2 U at 2.61 to 2.71 Å (180° apart) and 4 Ba at 3.64 to 3.70 Å", "S3": "1 U at 2.60 Å, 1 Pu at 2.64 Å and 3 Ba (1 at 3.11 and 2 at 3.70 Å)", "S4": "1 U at 2.60 Å, 1 Pu at 2.71 Å and 4 Ba (2 at 3.28 to 3.39 and 2 at 4.09 to 4.13 Å)"}, "lowest_mixture_of_other_formulas": [{"formula": "Ba2UPuS6", "space_group": "P2_1/c", "share_of_atoms": 0.667, "formation_energy_eV_per_atom": -2.145, "structure_is_from": "Alexandria"}, {"formula": "BaU2S5", "space_group": "P2_1/c", "share_of_atoms": 0.178, "formation_energy_eV_per_atom": -2.038, "structure_is_from": "the Materials Project"}, {"formula": "Ba2US4", "space_group": "Pbam", "share_of_atoms": 0.156, "formation_energy_eV_per_atom": -2.22, "structure_is_from": "Alexandria"}], "energy_above_that_mixture_meV_per_atom": 77}, "structure": {"cell": {"a": 12.763, "b": 7.307, "c": 9.108, "beta": 90.6}, "sites": [["Ba", "2a", 0, 0, 0], ["Ba", "4i", 0.3302, 0, 0.3275], ["U", "4i", 0.3266, 0, 0.8261], ["Pu", "2c", 0, 0, 0.5], ["S", "2b", 0, 0.5, 0], ["S", "4e", 0.25, 0.25, 0], ["S", "4i", 0.1371, 0, 0.7195], ["S", "8j", 0.1203, 0.2532, 0.3647]], "relaxed_in": "r²SCAN+rVV10", "before_relaxation": {"source": "a calculated one from the Alexandria database", "space_group": "P-3m1", "cell": {"a": 7.419, "c": 9.085}, "sites": [["Ba", "1a", 0, 0, 0], ["Ba", "2d", "1/3", "2/3", 0.3463], ["U", "2d", "1/3", "2/3", 0.8322], ["Pu", "1b", 0, 0, 0.5], ["S", "3e", 0.5, 0, 0], ["S", "6i", 0.1688, 0.8312, 0.6687]]}}, "notes_on_the_results": {"notes": ["The crystal's relaxation moved far from the starting structure.", "The crystal's relaxation began in space group P-3m1 with 15 atoms in the primitive cell, and didn't keep that symmetry.", "Through its 12 S, Ba1 shares faces with 6 Ba, 6 U and 2 Pu, and corners with 10 Ba. Through its 9 S, Ba2 shares faces with 3 Ba and 3 U, edges with 2 Ba, 1 U and 3 Pu, and corners with 7 Ba and 1 U. Through its 6 S, U shares faces with 6 Ba, an edge with 1 Ba, and corners with 1 Ba, 3 U (U–S–U 180°) and 3 Pu. Through its 6 S, Pu shares faces with 2 Ba, edges with 6 Ba, and corners with 6 U.", "The starting structure's symmetry leaves electrons in a partly filled degenerate level, so strains that split it were tried too, and led to this state.", "Spin–orbit coupling, which the search of orders leaves out, splits an f shell's levels by itself, so the real crystal may gain nothing by distorting."]}, "run_times": {"relaxation_and_ground_state": ["The learned potential PET-OMat, first guess at the structure, which DFT may not use (15 atoms): 9 s on 4 vCPUs (Intel Xeon).", "r²SCAN+rVV10 single point, 2 runs (15 atoms, spin-polarised): 2.7 min (18 k-points) and 2.7 min (36 k-points, light settings) on 4 vCPUs (Intel Xeon).", "r²SCAN+rVV10 single point, 25 runs (spin-polarised): from 27 s (15 atoms, 100 k-points, light settings) to 15 min (30 atoms, 48 k-points, light settings) on 16 vCPUs, summing to 1.8 h.", "r²SCAN+rVV10 relaxation, 4 runs (spin-polarised): from 2.0 min (15 atoms, 288 k-points, 5 steps) to 9.0 min (30 atoms, 24 k-points, 4 steps) on 16 vCPUs, summing to 24 min.", "r²SCAN+rVV10 relaxation, 2 runs (spin-polarised): 31 min (15 atoms, 90 k-points, 18 steps) and 91 min (30 atoms, 24 k-points, 21 steps) on 32 vCPUs (Intel Xeon).", "r²SCAN+rVV10 relaxation, with its SCF unconverged, 2 runs (spin-polarised): 1.7 min (30 atoms, 24 k-points) and 5.5 min (15 atoms, 90 k-points) on 16 vCPUs.", "r²SCAN+rVV10 single point with band energies, 2 runs (15 atoms, 240 k-points, spin-polarised): 95 s (bands at 5 k-points) and 6.5 min (bands at 168 k-points) on 16 vCPUs.", "r²SCAN+rVV10 single point with density of states (15 atoms, 48 k-points, 384-point k-mesh for the density of states, spin-polarised): 4.8 min on 16 vCPUs (Intel Xeon).", "r²SCAN+rVV10+SOC single point with density of states (15 atoms, 48 k-points, 384-point k-mesh for the density of states): 8.8 min on 16 vCPUs (AMD EPYC).", "Together these used 108 vCPU-hours."]}}